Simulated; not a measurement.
{"formula": "Ba2LuNbO6", "space_group": "Fm-3m", "property": "spin–orbit splittings at the band edges", "method": {"name": "r²SCAN with spin–orbit coupling", "program": "dft", "known_error": "In our tests on 11 semiconductors with no atom heavier than tellurium, r²SCAN's split-off energies were typically 5% under the measured ones (in Carrier and Wei, arXiv:cond-mat/0403409), while its gaps are usually too narrow, and its spin splittings have had only one test against measurement (Sakano et al., arXiv:1205.3005)."}, "notes": ["The bands, and so the gap, were made self-consistent with spin–orbit coupling, with no atom moved.", "The crystal has an inversion, which with time reversal keeps every level twofold, so no band's spins are split.", "r²SCAN puts lutetium's filled 4f level too high, so it may form the valence top here or mix into it, where a real crystal's doesn't.", "The remaining notes are on the crystal's structure and ground state.", "In a wide-gap oxide of Ti, V, Nb, Ta, Mo or W, the gap in r²SCAN is typically 0 to 15% below the measured edge of absorption, by our tests."], "structure": {"cell": {"a": 8.386}, "sites": [["Ba", "8c", 0.25, 0.25, 0.25], ["Lu", "4a", 0, 0, 0], ["Nb", "4b", 0.5, 0.5, 0.5], ["O", "24e", 0.2619, 0, 0]], "relaxed_in": "r²SCAN", "starting_structure": "a calculated one from the Materials Project"}, "values": {"r²SCAN_gap_without_the_coupling_eV": 3.47, "r²SCAN_gap_with_the_coupling_eV": 3.28, "valence_top_at": "Γ", "conduction_bottom_at": "Γ", "valence_spin_splitting_meV": 0, "valence_spin_splitting_coefficient_α_eV_Å": 0, "conduction_split_off_energy_eV": 0.1, "conduction_spin_splitting_meV": 0, "conduction_spin_splitting_coefficient_α_eV_Å": 0}, "ground_state": {"method": "r²SCAN", "program": "dft", "energy_above_hull_meV_per_atom": 0, "magnetic_order": "none"}, "notes_on_the_results": {"notes": ["Without the coupling, the conduction edge at Γ is a threefold level. With it, the edge there is fourfold, counting spins, and a twofold level lies 100 meV higher, which is the split-off energy.", "Without the coupling, the valence edge isn't a threefold level that lies clear of the other bands, so it gets no split-off energy."]}, "run_times": {"this_property": ["r²SCAN+SOC single point with band energies (10 atoms, 4×4×4 k-mesh, with a search for the band edges): 19 s on 16 vCPUs (AMD EPYC)."]}}